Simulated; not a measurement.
{"formula": "SnGeMoO6", "space_group": "P4_2nm", "property": "piezoelectric response", "method": {"name": "r²SCAN, from the Berry phases and stresses of strained cells, the Born charges and the vibrations at Γ, at 0 K, with those charges from Berry phases, and with the electronic permittivity in HSE06, in its magnetic order and averaged over that order's domains", "program": "dft", "known_error": "In our tests of r²SCAN on three crystals like wurtzite, d₃₃ was 2 to 20% from the measured one, and a soft crystal's coefficients, or those whose electrons' and atoms' parts largely cancel, can be much further off; none of those tests was on a magnet."}, "notes": ["Perturbation theory here doesn't take r²SCAN with spin, so the electronic permittivity, on which k² and g rest in part, is HSE06's. In our tests HSE06's electronic permittivity was 5% below the measured one in MnO, and 7 to 25% below PBEsol+U's in four oxides.", "The coefficients are the independent ones of one structural domain, in Voigt's notation, with x along a and y in the plane of a and b. e is for a held strain, and d for a free crystal. Both change sign in the inverted crystal.", "The values leave out spin–orbit coupling.", "The remaining notes are on the crystal's structure and ground state.", "r²SCAN can choose the wrong magnetic order, or give one to a crystal that really has none."], "caution": "The crystal's structure or ground state is in some doubt; see the notes after the results.", "values": {"largest_longitudinal_e_C_per_m2": 0.13, "largest_longitudinal_d_pC_per_N": 0.3, "largest_shear_d_pC_per_N": 1.0, "size_of_hydrostatic_d_pC_per_N": 0.2, "largest_longitudinal_g_mV_m_per_N": 2.5, "largest_thickness_coupling_k2_percent": 0.0, "largest_shear_thickness_coupling_k2_percent": 0.1, "largest_clamped_film_e31f_C_per_m2": 0.14, "largest_harvesting_figure_GPa": 0.15, "e_C_per_m2": {"e15": -0.09, "e31": 0.02, "e33": 0.13}, "d_pC_per_N": {"d15": -1.0, "d31": -0.1, "d33": 0.3}, "elastic_constants_GPa": {"C11": 301, "C12": 199, "C13": 166, "C33": 473, "C44": 91.4, "C66": 220}}, "structure": {"cell": {"a": 4.611, "c": 9.27}, "sites": [["Sn", "2a", 0, 0, 0], ["Ge", "2a", 0, 0, 0.3343], ["Mo", "2a", 0, 0, 0.6681], ["O", "4c", 0.1869, 0.1869, 0.4921], ["O", "4c", 0.1931, 0.1931, 0.177], ["O", "4c", 0.2079, 0.2079, 0.832]], "relaxed_in": "r²SCAN", "starting_structure": "a calculated one from the Alexandria database"}, "ground_state": {"method": "r²SCAN", "program": "dft", "energy_above_hull_meV_per_atom": 84, "magnetic_order": "antiferromagnetic"}, "notes_on_the_results": {"notes": ["The longitudinal e is largest in size along c, at +0.13 C/m². Of that, +0.08 comes from the electrons with the atoms held, and +0.05 from the atoms' shifts.", "A plate's most nearly longitudinal thickness vibration has a coupling k² of under 0.1%, however the plate is cut. A shear thickness vibration's k² is up to 0.1%, with the normal along any direction normal to c. Its motion is along (x, y, z) = (0.00, 0.00, 1.00) if the normal lies along x, with an e of 0.09 C/m² in size and a stiffness at zero field of 91.4 GPa. The static permittivity along that normal is 16.4.", "In a film that its substrate holds in the plane, the transverse coefficient e₃₁,f, which is the charge on its faces for a stretch in the plane, is up to 0.14 C/m² in size, with the film's normal along any direction 61° from c. With that normal, e₃₁,f is +0.14 C/m² for a stretch along (x, y, z) = (−0.49, 0.00, 0.87) if the normal lies between x and z, against +0.03 for one across that. Of the +0.14, +0.08 comes from the electrons with the atoms held, and +0.06 from the atoms' shifts, to which the vibration at 320 cm⁻¹ (45% Ge, 20% O, 18% Mo and 16% Sn, by kinetic energy) gives +0.09. The harvesting figure e₃₁,f²/ε is up to 0.15 GPa, with the normal along any direction 60° from c, where the film's relative permittivity is 15.7.", "In size, the largest longitudinal d is 0.3 pC/N, along any direction 60° from c. The largest voltage coefficient g of a plate with electrodes on its faces, which is d over the free crystal's permittivity, both along its normal, is 2.5 mV m/N, along c. The largest shear coefficient of any cut is 1.0 pC/N in size, with the field along any direction normal to c, and the shear in a plane that contains the field. The hydrostatic coefficient, which is the polarisation that an equal pressure on all sides gives, is 0.2 pC/N in size. For a field along the polar axis, in whichever sense gives the larger result, the least of the three principal strain coefficients is −1.4 pC/N.", "A comparison in PBEsol, with a U of 4.38 eV on Mo, on the crystal relaxed again, gave no result. Under a small strain the magnetic atoms' orbitals changed their filling, so the response couldn't be followed. That relaxation, and any run in PBEsol with phonons or Berry phases, count in this record's times, but not in its values.", "The remaining notes are on the crystal's structure and ground state.", "In its magnetic order, a distortion strains the crystal by up to 0.6% and shifts atoms by up to 0.02 Å, which is averaged out in the structure that is given.", "Without a U, the gap in r²SCAN of a compound with moments on an open d shell can be several times too narrow."]}, "run_times": {"this_property": ["r²SCAN finite-difference Γ-point phonons with their ground state (36 atoms, 96 k-points, spin-polarised): 34 min on 16 vCPUs (AMD EPYC).", "r²SCAN single point with Berry-phase polarisation, 64 runs (36 atoms, spin-polarised): from 48 s to 4.3 min (both of those: 128 k-points) on 16 vCPUs, summing to 2.2 h.", "HSE06 single point (36 atoms, 24 k-points, spin-polarised): 81 s on 16 vCPUs (AMD EPYC).", "HSE06 DFPT permittivity and Born charges with their ground state (36 atoms, 24 k-points, further k-points of its own for the field's response, spin-polarised): 11 min on 32 vCPUs (AMD EPYC).", "PBEsol+U single point, 2 runs (36 atoms, 24 k-points, spin-polarised): 30 to 34 s each on 4 vCPUs (AMD EPYC).", "PBEsol+U single point (36 atoms, 90 k-points, spin-polarised): 30 s on 16 vCPUs (AMD EPYC).", "PBEsol+U search for the lowest filling of the orbitals (36 atoms, 8 k-points, spin-polarised, light settings): 3.5 min on 4 vCPUs (AMD EPYC).", "PBEsol+U relaxation (36 atoms, 24 k-points, spin-polarised, 7 steps): 26 s on 16 vCPUs (AMD EPYC).", "PBEsol+U single point with band energies, 2 runs (36 atoms, 90 k-points, spin-polarised): 64 s (bands at 26 k-points) and 82 s (bands at 68 k-points) on 16 vCPUs (AMD EPYC).", "PBEsol+U DFPT Γ-point phonons, permittivity and Born charges with their ground state (36 atoms, 32 k-points, further k-points of its own for the field's response, spin-polarised): 17 min on 16 vCPUs (Intel Xeon).", "PBEsol+U single point with Berry-phase polarisation, 6 runs (36 atoms, 112 k-points, spin-polarised): 40 s to 2.5 min each on 16 vCPUs, summing to 8.2 min.", "Together these used 58 vCPU-hours."]}}